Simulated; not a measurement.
{"formula": "Ba2MgFe2B2P4O18", "space_group": "P-1", "property": "altermagnetism and spin splitting", "method": {"name": "r²SCAN+U (U = 2.5 eV on Fe)", "program": "dft", "known_error": "Its classing of a given order agreed with a second analysis for all 137 antiferromagnets in our tests, so it is as sure as the calculated order and structure."}, "notes": ["These values belong to the calculated collinear order, which may well not be the real one, and another order would have others.", "In the calculated order, spins are opposed in all of the Fe–Fe pairs at 5.26 Å and in none at 5.36 Å. The real crystal's pattern can be another.", "The remaining notes are on the crystal's structure and ground state.", "In our tests on oxides, the gap in r²SCAN with a U missed measured ones by 0.5 eV on average, and was about as often too wide as too narrow.", "r²SCAN+U can choose the wrong magnetic order, or give one to a crystal that really has none."], "structure": {"cell": {"a": 5.358, "b": 8.111, "c": 8.244, "alpha": 89.76, "beta": 87.91, "gamma": 80.5}, "sites": [["Ba", "2i", 0.2207, 0.6193, 0.3123], ["Mg", "1a", 0, 0, 0], ["Fe", "2i", 0.2411, 0.698, 0.7901], ["B", "2i", 0.3886, 0.041, 0.7421], ["P", "2i", 0.2786, 0.3108, 0.9415], ["P", "2i", 0.2973, 0.2029, 0.4365], ["O", "2i", 0.0276, 0.2448, 0.978], ["O", "2i", 0.0516, 0.3104, 0.3874], ["O", "2i", 0.2295, 0.4483, 0.8112], ["O", "2i", 0.2345, 0.9396, 0.8175], ["O", "2i", 0.2407, 0.1448, 0.6125], ["O", "2i", 0.3642, 0.044, 0.3287], ["O", "2i", 0.3939, 0.3671, 0.0909], ["O", "2i", 0.4727, 0.1648, 0.8579], ["O", "2i", 0.4872, 0.6947, 0.5679]], "relaxed_in": "r²SCAN+U (U = 2.5 eV on Fe)", "starting_structure": "a calculated one from the Alexandria database"}, "values": {"is_altermagnet": false, "largest_spin_moment_within_a_sphere_μB": 3.39}, "ground_state": {"method": "r²SCAN+U", "program": "dft", "energy_above_hull_meV_per_atom": 22, "magnetic_order": "antiferromagnetic"}, "notes_on_the_results": {"notes": ["It isn't an altermagnet, since an inversion takes one spin's atoms to the other's, which makes the two spins' bands the same at every k-point. None of the orders that were searched is one.", "The remaining notes are on the crystal's structure and ground state.", "Another structure of this formula, one from the Materials Project in space group P1, lies 12 meV per atom below the crystal."]}}